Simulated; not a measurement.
{"step": "SiH4* + Cl* → SiH3* + HCl*", "covered_by": "Cl*, 6 in the cell, or 5.3 a nm²", "face": "Mo(110)", "about": "Part of a network of reactions for the thermal atomic layer deposition of Mo on itself. The slab was cut from the crystal at rev-vdW-DF2's lattice (a = 3.149 Å), and is 6.7 Å thick, with its lowest 50% of atoms held. In rev-vdW-DF2's tests of this slab with Cl, CO and an adatom, a finer k-mesh than the energies' moved an energy of adsorption by up to 0.03 eV (1.5%), a wider cell (where the site was the same) by 0.02 eV (0.8%), and more held layers by 0.02 eV (0.9%), where the percentages are of those energies' mean size. ", "method": "Plane-wave PAW DFT in our DFT code. rev-vdW-DF2 made the structures and vibrations, from starts that learned potentials proposed, and r²SCAN+rVV10, optB88-vdW and RPBE are single points on those structures. optB88-vdW is close kin to rev-vdW-DF2, so their agreement shows little. RPBE has no dispersion, so it binds large fragments too weakly, to the slab and to each other. A star marks what is adsorbed. Energies are electronic, with no zero-point energy unless they say so. PET-MAD ran with D3 dispersion. The slab is Mo64, with its lowest 32 atoms held, in a cell of 1.12 nm² by 25 Å, with a dipole correction. Its k-mesh is 2×2 shifted for structures and 3×3 for energies, which are extrapolated from a Gaussian smearing of 0.2 eV. Each energy had a search for lower electronic states. rev-vdW-DF2's also tested for a magnet, and the other methods have spin only where it found one. In a bond or a structure the slab's atoms are marked (s) and the layer's (l), and z is from the slab's highest atom under the layer alone. Atoms count as bonded within 1.22 times the sum of their covalent radii plus 0.1 Å, and hollows of different stacking aren't told apart. Wavenumbers are with the slab held still, so by the reduced mass the stretch of a bond to one of its atoms is too low, by up to about half where that atom is much the lighter. The layer is held still too, so the stretch of a heavy atom's bond to one of its light atoms can be several times too low. The layer's copies are spectators, and whatever the equation names is added to them. Every structure has that same count, which stay whole on the slab but are arranged anew, and its energy is taken against the layer alone, as its own search arranged it, which needn't be the lowest way. What is added can squeeze the spectators into the rest of a small cell, which can cost more than on a wide face at this coverage. Only a metal atom that is added, bare or in a complex, may bond to spectators, and not if one of its ligands is their like. Any other bond to one counts as another species, and so as another step. Whether such a layer would form, or last at a process's temperature, isn't tested here. Each reactant and product is at its lowest found, in a cell of its own with the whole layer. But SiH4* was sought by landing the free molecule, so a lower form may lie behind a barrier. A path may pass through such a form, and the values still count from the given one.", "the_layer_alone_in_rev-vdW-DF2": {"copies_by_their_bonds": {"Cl to 3 Mo": 6}}, "search": "The learned potential PET-MAD began 36 scans and 80 guesses with the bonds half made, and refined the lowest.", "known_errors": ["Against 15 barriers of small molecules on Ru, Rh, Ir and NiAl, derived from measurements (three are those of functionals that match molecular beams, one of them RPBE), the mean absolute error was 0.41 eV (46% of the mean size) in rev-vdW-DF2, 0.50 (55%) in r²SCAN+rVV10, 0.35 (39%) in optB88-vdW and 0.16 (18%) in RPBE. On average rev-vdW-DF2 put the 7 from the gas 0.56 eV (77%) too low, the 5 splittings on the surface 0.29 eV (31%) too low and the 3 recombinations 0.28 eV (22%) too high. In rev-vdW-DF2, 29 differences between them of over 0.2 eV (0.87 on average) were 58% off, and 86% had the right sign. So rev-vdW-DF2 missed our pass mark (0.2 eV and 25%, with differences under 50% off and 85% right in sign). RPBE met it. Trends between faces are barely tested. No measured case had a halogen, a precursor or a large ligand, or was on Mo or a silicide.", "That check is of clean faces. Among spectators only two values were checked, water's binding among O on Ru and CO's barrier to burning among O on Rh (with 0.44 of a layer, against the measured 0.5), and the mean absolute error was 0.18 eV (20% of the mean size) in rev-vdW-DF2, 0.33 (37%) in r²SCAN+rVV10, 0.18 (21%) in optB88-vdW and 0.27 (30%) in RPBE. These are too few for a pass.", "A lower arrangement may exist. A fragment that is no step's reactant has seldom had such a start.", "Of 161 random states and tops on covered faces, a search twice as long from another seed found one lower by over 0.1 eV for 29 (18%), by 1.12 eV at most, and only a higher one for 25. It found one for 1 of the 2 that had none.", "In 14 random cases with no spin in the narrower cells, VASP's r²SCAN+rVV10 gave the saddles' heights over their two ends within 0.008 eV of this program's on average (1.0% of their mean size), and 0.04 eV at worst."], "outcome": "Its barrier is unknown, which doesn't show that the step is slow. The search with the potential found no path from these reactants to these products. That may mean that the layer leaves it no room or reacts with it, or only that the search failed.", "reaction_energy_eV": {"covered": {"rev-vdW-DF2": 1.38, "r²SCAN+rVV10": 1.52, "optB88-vdW": 1.39, "RPBE": 1.14, "range": "0.38 eV, 28% of their mean size (0.14 eV without RPBE)", "signs": "agree"}, "clean": {"rev-vdW-DF2": 2.12, "r²SCAN+rVV10": 2.29, "optB88-vdW": 2.1, "RPBE": 1.91}}, "doubts": ["Some of these results are doubtful; see the notes after them."], "notes_on_the_results": {"doubts": ["On PET-MAD 28 of 56 starts of SiH4* broke up, so it may split where it reaches the slab, as most of those starts put it in a ready hole in the layer. Its state is only the lowest that stayed whole.", "In rev-vdW-DF2 1 of 2 starts of SiH4* on the clean face didn't stay as they were. The lowest of those became SiH3* + H*, 0.32 eV below the given state, which may be short-lived.", "On PET-MAD 29 of 32 starts of SiH4* on the clean face broke up, so it may split as it lands. Its state is only the lowest that stayed whole.", "In rev-vdW-DF2 1 of 6 starts of HCl* didn't stay as they were. The lowest of those became Cl* + H*, 0.03 eV above the given state, which may be short-lived.", "In rev-vdW-DF2 4 of 5 starts of HCl* on the clean face didn't stay as they were. The lowest of those became Cl* + H*, 2.54 eV below the given state, which may be short-lived."]}, "run_times": ["a search for a fragment's layers with the learned potential PET-MAD (80 atoms): 1,005 s on 16 vCPUs (AMD EPYC).", "anneals by molecular dynamics, and relaxations with a learned potential, and not DFT (70 atoms): 75 s on one shared H100.", "relaxations with a learned potential, and not DFT (70 atoms): 1 s on one shared H100.", "rev-vdW-DF2 relaxation of a slab in our DFT code, 4 runs (70 atoms): 36 to 58 s each on 16 vCPUs (AMD EPYC).", "rev-vdW-DF2 single point on a slab in our DFT code, with a search for lower electronic states (70 atoms): 239 s on 16 vCPUs (AMD EPYC).", "a search for a fragment's poses with the learned potential PET-MAD (69 atoms): 153 s on 16 vCPUs (AMD EPYC).", "a search for a step's saddles with the learned potential PET-MAD, 2 runs (70 to 76 atoms): 427 to 1,471 s each on 16 vCPUs (AMD EPYC).", "a search for a fragment's poses among spectators with the learned potential PET-MAD (75 atoms): 320 s on 16 vCPUs (AMD EPYC)."]}